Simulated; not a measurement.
{"formula": "Rb2CuMnCl5", "space_group": "Cmc2_1", "property": "relaxed structure and formation energy", "method": {"name": "r²SCAN+U+rVV10 (U = 1.7 eV on Mn)", "program": "dft", "known_error": "On oxides and halides with a U in our tests, it missed measured formation enthalpies by 0.03 eV per atom and volumes by 2% on average. Its competing phases and elements may have used any of our builds. Put on one zero, their energies agreed within 0.13 meV per atom in nine of ten, but about one magnetic run in fifty ended in another state."}, "notes": ["A learned potential took the relaxation's first steps, and DFT finished it. No distortion of lower symmetry was looked for, except any that an order of spins or orbitals brings, so the crystal may be unstable against one.", "The hull is built from a list of measured and predicted phases of these elements, in the same method. Most of those were relaxed by a learned potential and then loosely by DFT, which in a few left the potential's cell as it was.", "The energies of the metals with a U, and of O₂, F₂ and Cl₂, each have a shift that is fitted to measured formation enthalpies.", "A label such as Rb1 counts that element's sites, in the structure's order.", "The formation energy is relative to bcc Rb, fcc Cu, Mn's fitted energy and Cl₂'s fitted energy.", "Our list of phases has no other structure of this formula, so none was compared.", "r²SCAN binds monovalent Cu in halides too weakly against divalent Cu and the metal, by 0.3 to 0.5 eV for each Cu atom in our tests against measurement. So it makes the real CuCl, CuBr and CuI unstable, and halides with less Cu too stable.", "In our tests on five chlorides and bromides, the gap in r²SCAN with a U was up to 1.5 eV too narrow.", "r²SCAN+U+rVV10 can choose the wrong magnetic order, or give one to a crystal that really has none."], "caution": "Some of these results are doubtful; see the notes after them.", "structure": {"cell": {"a": 3.941, "b": 18.64, "c": 12.815}, "sites": [["Rb", "4a", 0, 0.1151, 0], ["Rb", "4a", 0, 0.1293, 0.3815], ["Cu", "4a", 0, 0.443, 0.2438], ["Mn", "4a", 0, 0.207, 0.6764], ["Cl", "4a", 0, 0.0692, 0.6532], ["Cl", "4a", 0, 0.2889, 0.0452], ["Cl", "4a", 0, 0.3065, 0.3114], ["Cl", "4a", 0, 0.3381, 0.6888], ["Cl", "4a", 0, 0.4979, 0.3978]], "relaxed_in": "r²SCAN+U+rVV10 (U = 1.7 eV on Mn)", "before_relaxation": {"source": "a calculated one from the Alexandria database", "space_group": "Cmc2_1", "cell": {"a": 4.001, "b": 19.307, "c": 13.164}, "sites": [["Rb", "4a", 0, 0.1208, 0], ["Rb", "4a", 0, 0.1263, 0.385], ["Cu", "4a", 0, 0.437, 0.253], ["Mn", "4a", 0, 0.2094, 0.6803], ["Cl", "4a", 0, 0.0772, 0.666], ["Cl", "4a", 0, 0.2903, 0.052], ["Cl", "4a", 0, 0.3016, 0.3126], ["Cl", "4a", 0, 0.3355, 0.6908], ["Cl", "4a", 0, 0.4939, 0.4014]]}}, "values": {"formation_energy_eV_per_atom": -1.673, "energy_above_hull_meV_per_atom": 39, "band_gap_eV": 2.23, "gap_is_direct": true, "least_direct_gap_eV": 2.23, "density_g_per_cm3": 3.29, "volume_Å3_per_atom": 26.15, "magnetic_order": "ferromagnetic", "kind_of_order_is_decided_in_this_method": false, "net_moment_μB_per_formula_unit": 5.0, "dimensions_of_bonding": 3, "is_polar": true, "nearest_neighbours_Å": {"Cu–Cl": 2.22, "Mn–Cl": 2.45, "Rb–Cl": 3.15}, "neighbours": {"Rb1": "8 Cl (7 at 3.17 to 3.44 and 1 at 3.96 Å) and 2 Rb at 3.94 Å [1 more Cl at 4.53 Å]", "Rb2": "8 Cl at 3.15 to 3.66 Å", "Cu": "4 Cl (1 at 2.22, 2 at 2.30 and 1 at 2.69 Å) [CuCl₄, with angles of 94, 99, 118 and 120°]", "Mn": "6 Cl at 2.45 to 2.63 Å [MnCl₆ octahedron, angles 82 to 99°]", "Cl1": "2 Cu at 2.30 Å (118° apart), 1 Mn at 2.58 Å and 2 Rb at 3.66 and 3.96 Å", "Cl2": "2 Mn at 2.59 Å (99° apart) and 3 Rb (2 at 3.26 and 1 at 3.29 Å)", "Cl3": "2 Mn at 2.63 Å, 1 Cu at 2.69 Å and 3 Rb (1 at 3.42 and 2 at 3.44 Å)", "Cl4": "1 Mn at 2.45 Å and 4 Rb (2 at 3.22 and 2 at 3.24 Å)", "Cl5": "1 Cu at 2.22 Å and 4 Rb (2 at 3.15 and 2 at 3.17 Å)"}, "shortest_distances_of_other_pairs_Å": {"Cu–Mn": 3.53, "Cu–Cu": 3.94, "Mn–Mn": 3.94, "Rb–Cu": 3.98}, "lowest_mixture_of_other_formulas": [{"formula": "Rb3Mn2Cl7", "space_group": "I4/mmm", "share_of_atoms": 0.667, "formation_energy_eV_per_atom": -1.992, "structure_is_from": "the Materials Project"}, {"formula": "RbCuCl3", "space_group": "I4/mcm", "share_of_atoms": 0.278, "formation_energy_eV_per_atom": -1.384, "structure_is_from": "the Materials Project"}, {"formula": "Cu", "share_of_atoms": 0.056}], "energy_above_that_mixture_meV_per_atom": 39}, "notes_on_the_results": {"notes": ["The lowest orders that were compared lie within 1 meV per magnetic atom of each other, so in this method the crystal would order only below about 10 K, if at all, unless other pairs of spins couple more strongly.", "Through its 4 Cl, Cu shares edges with 2 Mn, and corners with 2 Cu (Cu–Cl–Cu 118°). Through its 6 Cl, Mn shares edges with 2 Cu and 2 Mn. That count leaves out Rb.", "The magnetic order is undecided, since the lowest states are too close to rank with confidence.", "Occupations of the d shells' natural orbitals, out of 1 for each spin, with U = 1.7 eV on Mn: Mn, majority 1.00 × 4, 0.99 and minority 0.10, 0.08, 0.03 × 2, 0.02.", "The band gap is direct, at the zone-boundary point k = (0, 1, 0). Both edges of the gap belong to the minority spin. The valence bands are as high at Γ, to within 0.01 eV. Here k is in the reciprocal axes of the conventional cell."]}, "run_times": {"relaxation_and_ground_state": ["The learned potential PET-OMat, first guess at the structure, which DFT may not use (18 atoms): 7 s on 4 vCPUs (Intel Xeon).", "r²SCAN+U+rVV10 single point, 4 runs (18 atoms, spin-polarised): from 27 s (24 k-points, light settings) to 42 s (20 k-points, light settings) on 4 vCPUs (Intel Xeon), summing to 2.4 min.", "r²SCAN+U+rVV10 single point, 8 runs (spin-polarised): from 11 s (18 atoms, 20 k-points, light settings) to 46 s (18 atoms, 80 k-points) on 16 vCPUs (Intel Xeon), summing to 3.9 min.", "r²SCAN+U+rVV10 relaxation (18 atoms, 20 k-points, spin-polarised, 7 steps): 33 s on 16 vCPUs (Intel Xeon).", "r²SCAN+U+rVV10 single point with band energies, 2 runs (18 atoms, 80 k-points, spin-polarised): 30 s (bands at 8 k-points) and 72 s (bands at 48 k-points) on 16 vCPUs (Intel Xeon).", "Together these used 1.8 vCPU-hours."]}}